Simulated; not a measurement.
{"formula": "BaIrZnIn2", "space_group": "P4/mmm", "property": "optical response and colour of a metal", "method": {"name": "r²SCAN", "program": "dft", "known_error": "In our tests on 21 metals, its reflectance near 633 nm missed the measured one by 4 percentage points in the median, but by 19 to 28 in copper, TiN and AuAl₂, and in an earlier test by 38 in VN."}, "notes": ["The spectrum is that of independent particles, without local fields or spin–orbit coupling. The free electrons' damping isn't calculated, but taken as 0.1 eV. The transitions between bands are smeared by 0.1 eV, and their lifetimes, which would smooth peaks and dips, are left out.", "A reflectance is a flat surface's at normal incidence, and the colour is that of its mirror reflection in daylight. They and ε are means over polarisations. The film is free-standing and has that mean ε, and the sunlight is AM1.5G. The sphere is far smaller than the wavelength, and a value for a range is a mean over photon energy.", "These are the figures of the magnetic order that is given, and can change much with that order. The plasma energy and colour can be far off if the moments are false.", "The lowest plasmon is taken as the first energy at which ε₁ rises through zero with an ε₂ under 2, or under 5 if that zero is sharp. The strongest peak of energy loss can lie far higher. Over 8 eV ε₁ often grazes zero, so the plasmon can be many eV wide, and another zero could have counted. Its energy hasn't been tested against measurement."], "caution": "The crystal's structure or ground state is in some doubt; see the notes after the results.", "structure": {"cell": {"a": 5.152, "c": 4.98}, "sites": [["Ba", "1a", 0, 0, 0], ["Ir", "1d", 0.5, 0.5, 0.5], ["Zn", "1c", 0.5, 0.5, 0], ["In", "2e", 0, 0.5, 0.5]], "relaxed_in": "r²SCAN", "starting_structure": "a calculated one from the Alexandria database"}, "values": {"unscreened_plasma_energy_of_free_electrons_eV": 2.99, "least_unscreened_plasma_energy_over_polarisations_eV": 2.86, "polarisation_of_plasmon_and_onset": "along c", "lowest_plasmon_eV": 11.67, "interband_onset_eV": null, "reflectance_percent": {"450 nm": 50, "550 nm": 45, "633 nm": 46, "650 nm": 45}, "permittivity_at_633_nm": {"ε1": 11, "ε2": 17}, "interband_ε2": {"0.5 eV": 2.5, "0.75 eV": 3.8, "1 eV": 6.3, "1.25 eV": 9.9, "1.5 eV": 13, "2 eV": 17, "3 eV": 17, "5 eV": 6.0}, "colour_CIELAB": {"L*": 73, "a*": 2, "b*": -4, "C*": 5}, "sunlight_absorbed_by_an_opaque_piece_percent": 56, "daylight_through_a_10_nm_film_percent": 25, "width_of_hyperbolic_range_eV": 0.0, "absorption_of_a_small_sphere_in_water_um2_per_um3": {"400 to 700 nm": 11, "700 to 1350 nm": 3.9}, "mean_interband_ε2_from_800_to_2500_nm": 7.2}, "ground_state": {"method": "r²SCAN", "program": "dft", "energy_above_hull_meV_per_atom": 63, "magnetic_order": "ferromagnetic", "kind_of_order_is_decided_in_this_method": false}, "notes_on_the_results": {"notes": ["The free electrons' plasma energy is 2.99 eV (2.9 across c and 3.2 along c). The plasmon is given for light polarised along c, where the crystal conducts best. That polarisation's ε₁ first rises through zero at 0.78 eV, but with an ε₂ of 6.4 that is too damped to count as a plasmon. The lowest zero that is sharp, or has little loss, is the plasmon at 11.67 eV.", "Up to 8 eV, the mean ε₂ of the transitions between bands has a local peak of 19 at 2.7 eV. For light polarised along c, the ε₂ of the transitions between bands is already over 1 at 0.3 eV, the lowest energy that is looked at, so no onset is given. A clear window, in which it stays under 1 just above the plasmon, is looked for only where the plasmon lies under 5 eV.", "At 633 nm, depending on the polarisation, it reflects 47% across c and 42% along c, a contrast of 5 points.", "Between 0.5 and 5 eV, a small sphere of it in water absorbs with its most prominent peak at 0.59 eV, where its cross-section for each volume is 7.2 μm² per μm³ and ε is −1.8 + 6.5i for the polarisation that absorbs most. By 5 eV that cross-section has risen further, to 87. The sphere's plasmon needs ε₁ near −3.5 and a small ε₂.", "From 2.88 eV to 4.01 eV, ε₁ is negative for one polarisation and positive for another, and that is the widest of several such stretches. But to count as hyperbolic it has to be larger in size than ε₂ in both, and no such range is 0.05 eV wide. Within that stretch it comes nearest at 3.60 eV, where ε is −3.1 + 11i across c and 3.2 + 9.8i along c.", "The remaining notes are on the crystal's structure and ground state.", "The magnetic order is undecided, since the lowest states are too close to rank with confidence. DFT often gives a metal weak moments that the real one lacks, so this one's may not be real."]}, "run_times": {"this_property": ["r²SCAN single point with independent-particle optics (5 atoms, 640 k-points, 320-point k-mesh for the optics, 80 bands, k·p interpolation between the k-points, spin-polarised): 2.1 min on 4 vCPUs (Intel Xeon)."]}}